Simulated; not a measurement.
{"formula": "TlMnTiTe3", "space_group": "P2_1/m", "property": "refractive index and optical absorption", "method": {"name": "r²SCAN+rVV10 by independent particles, moved to HSE06's gap, without excitons, local fields, phonons or spin–orbit coupling", "program": "dft", "known_error": "We have no test on magnets, and in our tests on 54 other crystals with direct gaps over 1.2 eV, it missed the refractive index measured below the gap by 3% on average."}, "notes": ["Spin–orbit coupling, which is left out, narrows the band gap by an estimated 0.12 eV, and may move the onsets by as much.", "HSE06 can hold up moments and open a false gap in a compound that is really a metal, as many with one d electron or a mixed valence are.", "The onsets share the error of HSE06's gap. In our tests on 44 magnetic insulators of 3d metals, HSE06 missed the measured gap, mostly an edge of absorption, by 0.7 eV on average, and was usually too wide.", "The remaining notes are on the crystal's structure and ground state.", "Without a U, the gap in r²SCAN+rVV10 of a compound with moments on an open d shell can be several times too narrow.", "With spin–orbit coupling a gap in r²SCAN+rVV10 is usually too narrow, so it needn't be nearer the real one than the gap without.", "r²SCAN+rVV10 can choose the wrong magnetic order, or give one to a crystal that really has none."], "caution": "Some of these results are doubtful; see the notes after them.", "structure": {"cell": {"a": 4.097, "b": 10.851, "c": 7.797, "beta": 103.86}, "sites": [["Tl", "2e", 0.2201, 0.25, 0.4866], ["Mn", "2e", 0.4943, 0.25, 0.0783], ["Ti", "2a", 0, 0, 0], ["Te", "2e", 0.8988, 0.25, 0.8539], ["Te", "4f", 0.3708, 0.5412, 0.7413]], "relaxed_in": "r²SCAN+rVV10", "starting_structure": "a calculated one from the Open Quantum Materials Database"}, "values": {"refractive_index_at_long_wavelengths": 3.53, "electronic_permittivity": 12.4, "refractive_index_at_589_nm": 3.63, "refractive_index_at_589_nm_by_polarisation": {"along b": 3.63, "at 24° from a": 3.51, "at 38° from c": 3.82}, "birefringence_at_long_wavelengths": 0.36, "birefringence_at_589_nm": 0.312, "abbe_number": null, "onset_of_direct_absorption_at_1_per_μm_eV": 1.25, "onset_above_band_gap_eV": 0.13, "onset_of_direct_absorption_at_10_per_μm_eV": 1.46, "direct_absorption_at_589_nm_per_μm": 22, "efficiency_of_an_ideal_solar_cell_0.5_μm_thick_by_direct_absorption_percent": 29.8}, "ground_state": {"method": "r²SCAN+rVV10", "program": "dft", "energy_above_hull_meV_per_atom": 19, "magnetic_order": "antiferromagnetic"}, "notes_on_the_results": {"notes": ["Every transition is moved up by 0.67 eV, which makes the least direct gap 1.13 eV, as in HSE06. That is also its band gap, to within 0.02 eV.", "The transition across r²SCAN+rVV10's least direct gap is weak: its Kane energy 2|p|²/m is 0.07 eV, as a mean over polarisations. Several states lie at each end, and the Kane energy is summed over those at one end. The first transition at that point whose mean Kane energy is 1 eV or more lies 1.09 eV higher.", "Some polarisation reaches 1 per μm at 1.18 eV, and at 1.32 eV all of them do, a spread of 0.14 eV. The first polarisation lies at 32° from c and the last at 39° from c, 71° apart.", "Up to 8 eV, the mean ε₂, smoothed by 0.1 eV, has a peak of 13 at 3.2 eV.", "Light of 589 nm lies above the direct gap, so the index there is the real part of a complex one, which we haven't tested and which can change fast with the wavelength. The mean index doesn't rise from 656 nm to 486, where it is 4.01 and 3.81, so it has no Abbe number.", "Sunlight (AM1.5G) offers 43.6 mA/cm² above the band gap of 1.12 eV, of which a film 500 nm thick on a mirror, with no reflection at its front, absorbs 39.1. With only the radiative loss of a perfect absorber with that gap, a film's efficiency would be 29.8%. That is as uncertain as the absorption near the edge.", "The shift exceeds the gap that it corrects, so the strength of the absorption near the edge is uncertain. Where that absorption is strong, the index is uncertain too, even at long wavelengths. In a magnet one shift for all transitions is crude, and those within an ion's own shell, which colour many such crystals, are missing. If p, d or f levels of Tl and Te form a band edge, spin–orbit coupling mixes them, which can brighten a weak or forbidden transition, though not one that parity forbids, and can shrink the spread between polarisations.", "The remaining notes are on the crystal's structure and ground state.", "The crystal's relaxation began in space group Cmcm with 12 atoms in the primitive cell, and didn't keep that symmetry.", "The ground state's band edges weren't searched for again with spin–orbit coupling, so its gap with that may be too wide."]}, "run_times": {"this_property": ["HSE06 single point with band energies (24 atoms, 12 k-points, bands at 8 k-points, spin-polarised): 3.4 min on 32 vCPUs (Intel Xeon).", "r²SCAN+rVV10 single point with independent-particle optics (24 atoms, 60 k-points, 335 bands, k·p interpolation between the k-points, spin-polarised): 6.4 min on 16 vCPUs (Intel Xeon).", "r²SCAN+rVV10 single point with independent-particle optics (24 atoms, 60 k-points, 1 k-point for the optics, 71 empty bands, spin-polarised): 4.5 min on 16 vCPUs (Intel Xeon).", "Together these used 4.7 vCPU-hours."]}}